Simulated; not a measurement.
{"formula": "Ba2Au3Al5", "space_group": "Ibam", "property": "relaxed structure and formation energy", "method": {"name": "r²SCAN", "program": "our DFT code", "known_error": "On alloys and other crystals with few anions or none in our tests, it missed measured formation enthalpies by 0.05 eV per atom and volumes by 1.5% on average. Its competing phases and elements may have used any of our builds. Put on one zero, their energies agreed within 0.13 meV per atom in nine of ten, but about one magnetic run in fifty ended in another state."}, "notes": ["A learned potential took the relaxation's first steps, and DFT finished it. No distortion of lower symmetry was looked for, except any that an order of spins or orbitals brings, so the crystal may be unstable against one.", "The values with spin–orbit coupling rest on a further run, with no atom moved. All the others leave it out. In our tests on six compounds, our DFT code and VASP differed by 0.01 eV per atom on average in the coupling's effect on the formation energy.", "The hull is built from a list of measured and predicted phases of these elements, in the same method. Most of those were relaxed by a learned potential and then loosely by DFT, which in a few left the potential's cell as it was.", "In our tests the cohesive energies of 22 transition metals missed by 0.4 eV per atom on average, and a compound carries its elements' errors in proportion.", "The states at the Fermi level are averaged over about 0.1 eV.", "A label such as Au1 counts that element's sites, in the structure's order.", "The formation energy is relative to bcc Ba, fcc Au and fcc Al.", "Our list of phases has no other structure of this formula, so none was compared."], "structure": {"cell": {"a": 11.025, "b": 12.818, "c": 6.471}, "sites": [["Ba", "8j", 0.2498, 0.1275, 0], ["Au", "4a", 0, 0, 0.25], ["Au", "8j", 0.126, 0.3776, 0], ["Al", "4b", 0.5, 0, 0.25], ["Al", "8g", 0, 0.2564, 0.25], ["Al", "8j", 0.1271, 0.8794, 0]], "relaxed_in": "r²SCAN", "before_relaxation": {"source": "a calculated one from the Alexandria database", "space_group": "Ibam", "cell": {"a": 10.977, "b": 12.945, "c": 6.549}, "sites": [["Ba", "8j", 0.2497, 0.1273, 0], ["Au", "4a", 0, 0, 0.25], ["Au", "8j", 0.1265, 0.3777, 0], ["Al", "4b", 0.5, 0, 0.25], ["Al", "8g", 0, 0.2563, 0.25], ["Al", "8j", 0.1274, 0.8783, 0]]}}, "values": {"formation_energy_eV_per_atom": -0.564, "energy_above_hull_meV_per_atom": 34, "cohesive_energy_eV_per_atom": 3.79, "band_gap_eV": 0.0, "states_at_fermi_level_per_eV_per_atom": 0.49, "unenhanced_sommerfeld_coefficient_mJ_per_K2_per_mol_of_atoms": 1.16, "density_g_per_cm3": 7.27, "volume_Å3_per_atom": 22.86, "magnetic_order": "none", "formation_energy_with_spin_orbit_eV_per_atom": -0.585, "band_gap_with_spin_orbit_eV": 0.0, "states_at_fermi_level_with_spin_orbit_per_eV_per_atom": 0.49, "dimensions_of_bonding": 3, "is_polar": false, "nearest_neighbours_Å": {"Au–Al": 2.64, "Ba–Al": 3.46}, "neighbours": {"Ba": "10 Al at 3.46 to 3.60 Å and 6 Au at 3.48 to 3.59 Å", "Au1": "6 Al (4 at 2.64 and 2 at 3.29 Å), 2 Au at 3.24 Å and 4 Ba at 3.59 Å [distorted cuboctahedron]", "Au2": "5 Al (2 at 2.64, 2 at 2.65 and 1 at 2.72 Å) and 4 Ba (1 at 3.48, 1 at 3.49 and 2 at 3.51 Å)", "Al1": "4 Au at 2.65 Å, 4 Al (2 at 3.12 and 2 at 3.24 Å) and 4 Ba at 3.59 Å", "Al2": "3 Au (2 at 2.64 and 1 at 3.29 Å), 5 Al (2 at 2.76, 1 at 3.12 and 2 at 3.24 Å) and 4 Ba (2 at 3.53 and 2 at 3.60 Å)", "Al3": "3 Au (2 at 2.64 and 1 at 2.72 Å), 2 Al at 2.76 Å and 4 Ba (1 at 3.46, 1 at 3.50 and 2 at 3.51 Å)"}, "lowest_mixture_of_other_formulas": [{"formula": "BaAu2Al4", "space_group": "Pnma", "share_of_atoms": 0.7, "formation_energy_eV_per_atom": -0.553, "structure_is_from": "Alexandria"}, {"formula": "BaAuAl", "space_group": "P2_13", "share_of_atoms": 0.3, "formation_energy_eV_per_atom": -0.702, "structure_is_from": "OQMD"}], "energy_above_that_mixture_meV_per_atom": 34}, "notes_on_the_results": {"notes": ["The relaxed crystal is itself among the listed phases, one from Alexandria.", "No lower state came from starting with parallel spins."]}, "run_times": {"relaxation_and_ground_state": ["The learned potential PET-MAD, first guess at the structure, which DFT may not use (20 atoms): 14 s on 4 vCPUs (AMD EPYC).", "Our DFT code, r²SCAN single point, 2 runs (20 atoms): 20 s (96 k-points, light settings) and 21 s (24 k-points, spin-polarised) on 4 vCPUs (AMD EPYC).", "Our DFT code, r²SCAN single point, 3 runs (20 atoms): from 14 s to 18 s (both of those: 96 k-points, spin-polarised, light settings) on 16 vCPUs (AMD EPYC), summing to 47 s.", "Our DFT code, r²SCAN relaxation (20 atoms, 96 k-points, 5 steps): 14 s on 16 vCPUs (AMD EPYC).", "Our DFT code, r²SCAN single point with band energies (20 atoms, 96 k-points, bands at 117 k-points): 20 s on 16 vCPUs (AMD EPYC).", "Our DFT code, r²SCAN single point with density of states (20 atoms, 45 k-points, 360-point k-mesh for the density of states): 15 s on 16 vCPUs (AMD EPYC).", "Our DFT code, r²SCAN+SOC single point with density of states (20 atoms, 45 k-points, 360-point k-mesh for the density of states): 50 s on 16 vCPUs (AMD EPYC).", "Together these used 43 vCPU-minutes."]}}